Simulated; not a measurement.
{"formula": "K2MgCdAs2", "space_group": "P-4m2", "property": "effective masses", "method": {"name": "r²SCAN+rVV10 without spin–orbit coupling or phonons, as the bare bands' conductivity masses, averaged over each edge's carriers at 300 K", "program": "The DFT code and BoltzTraP2 26.3.1", "known_error": "In our tests against HSE06 with spin–orbit coupling, r²SCAN's mean masses were 8% off for the electrons of 12 semiconductors and 13% off for the holes of nine, which were mostly too light."}, "notes": ["A carrier's mass is the harmonic mean over directions.", "The distance to the next band is the least at one k-point, among the states within 0.1 eV of the edge.", "Spin–orbit coupling splits a degenerate valence top, and can make the holes' density-of-states mass lighter."], "caution": "The crystal's structure or ground state is in some doubt; see the notes after the results.", "values": {"electron_mass_mₑ": 0.14, "electron_masses_by_direction_mₑ": {"in the ab plane": 0.13, "along c": 0.18}, "electron_density_of_states_mass_mₑ": 0.14, "effective_density_of_conduction_states_at_300_K_per_cm3": 1.3e+18, "conduction_bottom_at": "Γ", "distance_to_the_next_conduction_band_eV": 0.83, "hole_mass_mₑ": 0.59, "hole_masses_by_direction_mₑ": {"in the ab plane": 0.4, "along c": 22}, "hole_density_of_states_mass_mₑ": 2.8, "effective_density_of_valence_states_at_300_K_per_cm3": 1.1e+20, "valence_top_at": "Z", "distance_to_the_next_valence_band_eV": 0.0}, "structure": {"cell": {"a": 4.519, "c": 7.814}, "sites": [["K", "2g", 0, 0.5, 0.3551], ["Mg", "1a", 0, 0, 0], ["Cd", "1b", 0.5, 0.5, 0], ["As", "2g", 0, 0.5, 0.7991]], "relaxed_in": "r²SCAN+rVV10", "starting_structure": "a calculated one from the Open Quantum Materials Database"}, "ground_state": {"method": "r²SCAN+rVV10", "program": "dft", "energy_above_hull_meV_per_atom": 0, "magnetic_order": "none"}, "notes_on_the_results": {"notes": ["Two bands meet at the valence top, to within 5 meV.", "The remaining notes are on the crystal's structure and ground state.", "At its size, the gap in r²SCAN+rVV10 is typically 20 to 40% too narrow, by our tests, and can be under half the real one."]}, "run_times": {"this_property": ["r²SCAN+rVV10 single point with band energies, 3 runs (6 atoms, 75 k-points): from 10 s (bands at 1 k-point) to 16 s (bands at 135 k-points) on 4 vCPUs (Intel Xeon), summing to 39 s.", "r²SCAN+rVV10 single point with band energies, 4 runs (6 atoms, 75 k-points): from 6 s to 19 s (both of those: bands at 320 k-points) on 16 vCPUs, summing to 50 s.", "BoltzTraP2, band interpolation and Boltzmann transport (6 atoms, 4 bands, 662 irreducible k-points): 18 s on 4 vCPUs (Intel Xeon).", "Together these used 17 vCPU-minutes."]}}